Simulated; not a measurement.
{"material": "Imm2 Cu₂SnTe₃(010) on Cmcm Pd₃Te₂(010)", "family": "joints between two conductors", "design": {"substrate": "Pd3Te2", "film": "Cu2SnTe3", "fit": 1}, "method": "One abrupt interface between two stoichiometric slabs in vacuum, at 0 K, with the film strained to the substrate. Indices are on the axes of each space group's standard setting. Each crystal was relaxed beforehand in r²SCAN+rVV10 in VASP. The learned potential PET-MAD ranked its faces and endings, and with D3 chose the arrangement, and but for magnetic metals and some other magnets set the film's thinning and inner displacements and each slab's far face, which DFT holds as they are. r²SCAN+rVV10 in our DFT code (PAW, 480 eV, dipole correction) relaxed up to 6 Å on each side of the interface, and the same atoms of each slab alone, for up to three pairs of endings. The values are those of the pair with the highest work of separation less the cost of its two cuts, which is the potential's less what the bare slabs gain in DFT.", "check_against_measurements": {"summary": "The works were compared with published values for 30 pairs. The 6 pairs of solid elements, whose values rest on estimated surface energies, were 0.27 J/m² off (root mean square), but the 24 of a metal on a carbide, nitride or boride, mostly measured as liquid drops and then raised by 28% (the median by which the solid metals' calculated surface energies exceed their liquids' measured surface tensions), were 1.3 J/m² too high on average, and their differences hardly beat predicting none (1.15 against 1.26 J/m²). The work functions of 41 faces, nearly all of elements, were 0.31 eV off, and 0.11 eV too low on average. Works between other compounds, and the distance, are unchecked. About a fifth of the library was added after this comparison: most of its magnets, ordered alloys and semimetals, every crystal of over 24 atoms, and those with Pr, Nd or a noble gas.", "properties": {"work of separation": {"bar": "missed, with an error in a change of 1.18 J/m², against a bar of 0.45 and 1.44 for predicting no change", "least_change_taken_as_resolved": "1.45 J/m²"}, "contact potential": {"bar": "missed, with an error in a change of 0.41 eV, against a bar of 0.30 and 0.82 for predicting no change", "least_change_taken_as_resolved": "0.45 eV"}}}, "warnings": ["Nothing tests how far the two crystals would react in time, or whether this interface could be grown. Other faces, endings or oxygen contents can give very different values."], "caution": "Some of these results are doubtful; see the notes after them.", "substrate": {"formula": "Pd3Te2", "space_group": "Cmcm", "lattice_lengths_A": [3.875, 12.691, 7.969], "face": "(010)", "cells_in_the_ending": 1, "outer_planes_before_relaxing": "Te, Pd₂ at 1.2 Å, Pd at 2.9 Å (the cut goes through a plane of Te₂, and leaves it partly filled, with Te)", "on_the_relaxed_bare_face": "each element's outermost atom lies at a depth of 0.0 Å for Te and 1.3 Å for Pd", "bare_work_function_eV": 4.98}, "film": {"formula": "Cu2SnTe3", "space_group": "Imm2", "lattice_lengths_A": [4.349, 12.919, 6.039], "face": "(010)", "cells_in_the_ending": 1, "outer_planes_before_relaxing": "CuTe, SnTe at 2.3 Å", "on_the_relaxed_bare_face": "each element's outermost atom lies at a depth of 0.0 Å for Te, 0.7 Å for Cu and 2.4 Å for Sn", "note": "The lattice lengths are the unstrained crystal's, and the bare levels the strained film's.", "bare_work_function_eV": 4.63}, "fit": "6 cells of Cu₂SnTe₃(010) on 5 of Pd₃Te₂(010), with [100] along [10-1], in 154.4 Å² and 172 atoms; the film is strained by +2.1% and −4.0% in the plane and +1.5% along its normal", "values": {"work_of_separation_J_per_m2": 0.91, "shortest_distance_across_A": 2.62, "contact_potential_eV": -0.35}, "standard_errors": {}, "definitions": {"work_of_separation_J_per_m2": "The energy to part the interface into two relaxed slabs, with the film still strained.", "shortest_distance_across_A": "The shortest distance between an atom of the substrate and one of the film.", "contact_potential_eV": "The film's work function less the substrate's, on the bare faces that join."}, "search": ["the learned potential PET-MAD, with D3's dispersion, relaxed 30 placings of 3 pairs of endings, and has a work of separation of 0.80 J/m² for this one", "Pd₃Te₂ ends, before relaxing and in one cell of its face, in Te, Pd₂ at 1.2 Å, Pd at 2.9 Å (the cut goes through a plane of Te₂, and leaves it partly filled, with Te)", "Cu₂SnTe₃ ends, before relaxing and in one cell of its face, in CuTe, SnTe at 2.3 Å"], "other_endings": ["in the same DFT with Pd₃Te₂ ending in Pd₂, Te₂ at 1.1 Å, Pd₂ at 2.2 Å, which ranks 0.05 J/m² behind: contact potential −0.11 eV and work of separation 0.80 J/m², with a bare work function of 4.74 eV for Pd₃Te₂ and Cu–Te nearest across (its joined cell's furthest atom, of Te, moved 1.31 Å; less sure, for a rearranged joined cell)", "in the same DFT with Pd₃Te₂ ending in Pd, Te₂ at 0.4 Å, Pd at 0.8 Å, Pd₂ at 2.5 Å, which ranks 0.29 J/m² behind: contact potential −0.24 eV and work of separation 0.55 J/m², with a bare work function of 4.87 eV for Pd₃Te₂ and Te–Pd nearest across (its joined cell's furthest atom, of Te, moved 1.13 Å; less sure, for a rearranged bare slab)"], "bonding": "shortest distance across 2.62 Å (Cu–Pd, the film's atom first); contacts within 1.17 times their covalent radii and 0.7 Å of both atoms' shortest: Cu–Pd 5.2 per nm² at 2.62–2.92 Å, Te–Pd 9.1 per nm² at 2.63–2.87 Å, Cu–Te 2.6 per nm² at 2.68–2.73 Å, Sn–Pd 0.6 per nm² at 2.79 Å, Te–Te 0.6 per nm² at 2.83 Å", "structure": {"cell_A": [[3.875, 7.969, 0.0], [-15.5, 7.969, 0.0], [0.0, 0.0, 38.4]], "symbols": "Te Pd Pd Pd Te Te Pd Pd Pd Te Te Pd Pd Pd Te Te Pd Pd Pd Te Te Pd Pd Pd Te Te Pd Pd Pd Te Te Pd Pd Pd Te Te Pd Pd Pd Te Te Pd Pd Pd Te Te Pd Pd Pd Te Te Pd Pd Pd Te Te Pd Pd Pd Te Te Pd Pd Pd Te Te Pd Pd Pd Te Te Pd Pd Pd Te Te Pd Pd Pd Te Te Pd Pd Pd Te Te Pd Pd Pd Te Te Pd Pd Pd Te Te Pd Pd Pd Te Te Cu Sn Te Cu Te Te Cu Sn Te Cu Te Te Cu Sn Te Cu Te Te Cu Sn Te Cu Te Te Cu Sn Te Cu Te Te Cu Sn Te Cu Te Te Cu Sn Te Cu Te Te Cu Sn Te Cu Te Te Cu Sn Te Cu Te Te Cu Sn Te Cu Te Te Cu Sn Te Cu Te Te Cu Sn Te Cu Te", "substrate_atoms": 100, "positions_from_the_learned_potential_A": [[-9.7, 13.95, 6.57], [-11.64, 15.33, 7.92], [-11.64, 12.57, 7.92], [-11.64, 9.96, 9.43], [-9.7, 11.86, 9.67], [-9.7, 8.05, 9.67], [-7.76, 13.95, 10.33], [-7.75, 8.5, 11.92], [-7.75, 11.42, 11.92], [-11.62, 5.98, 12.9], [-9.69, 9.96, 13.12], [-13.55, 7.43, 14.15], [-9.72, 12.49, 14.1], [-9.68, 10.03, 15.74], [-11.75, 11.9, 16.06], [-11.56, 7.92, 16.2], [-9.75, 13.84, 16.57], [-9.68, 8.62, 18.14], [-9.02, 11.41, 18.51], [-7.47, 9.48, 19.46], [-9.7, 5.98, 6.57], [-11.64, 7.36, 7.92], [-7.76, 12.57, 7.92], [-7.76, 9.96, 9.43], [-5.82, 11.86, 9.67], [-5.83, 8.05, 9.67], [-7.76, 5.98, 10.33], [-3.87, 8.5, 11.92], [-3.87, 11.42, 11.92], [-7.75, 5.98, 12.9], [-5.81, 9.96, 13.12], [-9.71, 7.43, 14.19], [-5.8, 12.5, 14.16], [-5.83, 10.03, 15.76], [-7.75, 12.03, 16.16], [-7.74, 8.01, 16.17], [-9.61, 5.97, 16.68], [-5.38, 8.49, 18.1], [-6.22, 11.58, 18.35], [-3.92, 10.52, 19.09], [-5.82, 5.98, 6.57], [-7.76, 7.36, 7.92], [-7.76, 4.6, 7.92], [-3.89, 9.96, 9.43], [-5.82, 3.89, 9.67], [-1.95, 8.05, 9.67], [-3.89, 5.98, 10.33], [0.0, 8.5, 11.92], [-3.87, 3.45, 11.92], [-3.87, 5.98, 12.9], [-1.94, 9.96, 13.12], [-5.85, 7.44, 14.1], [-5.82, 4.54, 14.11], [-1.84, 10.05, 15.7], [-7.68, 4.05, 16.1], [-3.83, 7.89, 16.04], [-5.73, 5.98, 16.61], [-2.25, 8.65, 18.04], [-5.45, 3.5, 18.18], [-0.21, 9.48, 19.46], [1.93, 5.98, 6.57], [-0.01, 7.36, 7.92], [-0.01, 4.6, 7.92], [-0.01, 1.99, 9.43], [-13.57, 11.86, 9.67], [-13.58, 8.05, 9.67], [-11.64, 13.95, 10.33], [-11.62, 8.5, 11.92], [-11.62, 11.42, 11.92], [-11.62, 13.95, 12.9], [-13.56, 9.96, 13.12], [1.91, 7.42, 14.18], [1.92, 4.52, 14.17], [-13.67, 9.89, 15.84], [-0.2, 4.0, 16.85], [3.77, 7.84, 16.14], [1.84, 5.92, 16.73], [-11.93, 7.75, 19.73], [-13.34, 11.55, 18.33], [-11.2, 10.37, 19.6], [-1.95, 5.98, 6.57], [-3.89, 7.36, 7.92], [-3.89, 4.6, 7.92], [-0.01, 9.96, 9.43], [-1.95, 3.89, 9.67], [1.92, 8.05, 9.67], [-0.01, 5.98, 10.33], [0.0, 0.54, 11.92], [0.0, 3.45, 11.92], [0.0, 5.98, 12.9], [-1.94, 1.99, 13.12], [-1.9, 7.43, 14.07], [-1.89, 4.51, 14.1], [-1.8, 2.01, 15.75], [-3.72, 3.99, 16.15], [-0.12, 7.92, 16.32], [-1.97, 6.0, 16.61], [1.85, 8.47, 18.14], [-2.42, 3.38, 18.39], [-14.07, 9.07, 18.73], [-13.29, 11.46, 31.83], [-3.03, 3.72, 31.12], [1.12, 4.1, 29.38], [0.48, 6.89, 29.32], [-0.66, 7.49, 27.11], [-13.11, 11.37, 27.0], [0.76, 6.77, 25.05], [1.02, 4.22, 25.0], [-2.37, 3.43, 22.98], [-13.21, 11.4, 22.88], [1.18, 4.28, 20.79], [-0.98, 3.0, 20.58], [-8.12, 8.81, 31.83], [-13.36, 9.04, 31.12], [-9.21, 9.41, 29.38], [-9.85, 12.2, 29.32], [-11.0, 12.8, 27.11], [-7.94, 8.71, 27.0], [-9.62, 12.02, 25.17], [-9.55, 9.46, 25.17], [-12.56, 8.52, 22.34], [-8.6, 8.93, 22.86], [-9.06, 10.93, 21.17], [-9.66, 6.21, 19.35], [-2.95, 6.15, 31.83], [-8.19, 6.38, 31.12], [-4.05, 6.75, 29.38], [-4.68, 9.54, 29.32], [-5.83, 10.15, 27.11], [-2.77, 6.05, 27.0], [-4.34, 9.43, 25.21], [-4.29, 6.86, 25.1], [-7.61, 6.05, 22.28], [-2.73, 6.19, 23.09], [-4.14, 6.37, 21.05], [-5.84, 5.91, 19.34], [-11.35, 15.45, 31.83], [-1.09, 7.71, 31.12], [3.06, 8.08, 29.38], [-1.46, 2.9, 29.32], [-2.6, 3.5, 27.11], [-11.17, 15.35, 27.0], [-1.02, 2.67, 25.24], [2.95, 8.08, 24.95], [-0.08, 7.38, 22.35], [-11.39, 15.43, 22.72], [-0.56, 0.43, 20.43], [2.18, 6.16, 19.44], [-6.18, 12.79, 31.83], [-11.42, 13.02, 31.12], [-7.27, 13.39, 29.38], [-11.79, 8.22, 29.32], [-12.93, 8.82, 27.11], [-6.0, 12.7, 27.0], [-11.63, 7.99, 25.05], [-7.5, 13.42, 25.04], [-10.57, 12.55, 22.55], [-6.49, 12.78, 22.75], [-7.72, 12.92, 20.46], [-9.84, 13.8, 19.23], [-1.02, 10.13, 31.83], [-6.26, 10.37, 31.12], [-2.11, 10.74, 29.38], [-6.62, 5.56, 29.32], [-7.77, 6.16, 27.11], [-0.83, 10.04, 27.0], [-6.49, 5.56, 24.96], [-2.26, 10.98, 25.06], [-5.98, 10.01, 23.06], [-1.08, 10.36, 22.83], [-4.59, 3.9, 20.65], [-3.96, 8.98, 21.43]], "relaxed_positions_A": [[-9.7, 13.95, 6.57], [-11.64, 15.33, 7.92], [-11.64, 12.57, 7.92], [-11.64, 9.96, 9.43], [-9.7, 11.86, 9.67], [-9.7, 8.05, 9.67], [-7.76, 13.95, 10.33], [-7.75, 8.5, 11.92], [-7.75, 11.42, 11.92], [-11.62, 5.98, 12.9], [-9.69, 9.96, 13.12], [-13.54, 7.42, 14.18], [-9.73, 12.49, 14.12], [-9.71, 10.04, 15.74], [-11.76, 11.9, 16.06], [-11.54, 7.92, 16.19], [-9.74, 13.83, 16.61], [-9.65, 8.66, 18.14], [-8.99, 11.43, 18.47], [-7.45, 9.48, 19.46], [-9.7, 5.98, 6.57], [-11.64, 7.36, 7.92], [-7.76, 12.57, 7.92], [-7.76, 9.96, 9.43], [-5.82, 11.86, 9.67], [-5.83, 8.05, 9.67], [-7.76, 5.98, 10.33], [-3.87, 8.5, 11.92], [-3.87, 11.42, 11.92], [-7.75, 5.98, 12.9], [-5.81, 9.96, 13.12], [-9.71, 7.39, 14.15], [-5.8, 12.48, 14.12], [-5.83, 9.99, 15.8], [-7.74, 12.0, 16.12], [-7.81, 8.0, 16.11], [-9.6, 5.92, 16.63], [-5.29, 8.49, 18.24], [-6.21, 11.55, 18.33], [-3.91, 10.62, 19.15], [-5.82, 5.98, 6.57], [-7.76, 7.36, 7.92], [-7.76, 4.6, 7.92], [-3.89, 9.96, 9.43], [-5.82, 3.89, 9.67], [-1.95, 8.05, 9.67], [-3.89, 5.98, 10.33], [0.0, 8.5, 11.92], [-3.87, 3.45, 11.92], [-3.87, 5.98, 12.9], [-1.94, 9.96, 13.12], [-5.83, 7.42, 14.1], [-5.79, 4.55, 14.11], [-1.87, 10.0, 15.71], [-7.67, 4.02, 16.08], [-3.85, 7.93, 16.05], [-5.8, 6.04, 16.59], [-2.37, 8.63, 18.14], [-5.45, 3.46, 18.18], [-0.21, 9.37, 19.42], [1.93, 5.98, 6.57], [-0.01, 7.36, 7.92], [-0.01, 4.6, 7.92], [-0.01, 1.99, 9.43], [-13.57, 11.86, 9.67], [-13.58, 8.05, 9.67], [-11.64, 13.95, 10.33], [-11.62, 8.5, 11.92], [-11.62, 11.42, 11.92], [-11.62, 13.95, 12.9], [-13.56, 9.96, 13.12], [1.92, 7.4, 14.18], [1.96, 4.53, 14.14], [-13.63, 9.88, 15.83], [-0.27, 3.99, 16.8], [3.79, 7.86, 16.13], [1.86, 5.89, 16.69], [-11.93, 7.76, 19.74], [-13.42, 11.5, 18.29], [-11.19, 10.4, 19.55], [-1.95, 5.98, 6.57], [-3.89, 7.36, 7.92], [-3.89, 4.6, 7.92], [-0.01, 9.96, 9.43], [-1.95, 3.89, 9.67], [1.92, 8.05, 9.67], [-0.01, 5.98, 10.33], [0.0, 0.54, 11.92], [0.0, 3.45, 11.92], [0.0, 5.98, 12.9], [-1.94, 1.99, 13.12], [-1.93, 7.43, 14.05], [-1.9, 4.5, 14.12], [-1.82, 2.01, 15.76], [-3.77, 4.03, 16.13], [-0.08, 7.92, 16.22], [-1.99, 6.03, 16.62], [1.88, 8.44, 18.12], [-2.48, 3.38, 18.39], [-14.11, 9.05, 18.8], [-13.28, 11.51, 31.82], [-3.02, 3.77, 31.11], [1.13, 4.14, 29.37], [0.49, 6.93, 29.31], [-0.65, 7.54, 27.1], [-13.09, 11.41, 26.99], [0.75, 6.8, 25.05], [1.0, 4.26, 25.01], [-2.37, 3.46, 23.04], [-13.26, 11.42, 22.88], [1.16, 4.24, 20.74], [-1.06, 3.03, 20.6], [-8.11, 8.85, 31.82], [-13.35, 9.08, 31.11], [-9.2, 9.46, 29.37], [-9.84, 12.25, 29.31], [-10.99, 12.85, 27.1], [-7.93, 8.76, 26.99], [-9.63, 12.08, 25.14], [-9.56, 9.52, 25.19], [-12.59, 8.54, 22.34], [-8.58, 8.99, 22.9], [-9.05, 10.93, 21.13], [-9.62, 6.25, 19.3], [-2.94, 6.2, 31.82], [-8.18, 6.43, 31.11], [-4.03, 6.8, 29.37], [-4.67, 9.59, 29.31], [-5.82, 10.19, 27.1], [-2.76, 6.1, 26.99], [-4.32, 9.46, 25.22], [-4.31, 6.89, 25.1], [-7.6, 6.15, 22.26], [-2.78, 6.23, 23.08], [-4.11, 6.33, 20.97], [-5.84, 5.89, 19.28], [-11.34, 15.49, 31.82], [-1.08, 7.76, 31.11], [3.07, 8.13, 29.37], [-1.44, 2.95, 29.31], [-2.59, 3.55, 27.1], [-11.16, 15.4, 26.99], [-1.0, 2.68, 25.27], [2.93, 8.11, 24.95], [-0.1, 7.43, 22.36], [-11.43, 15.45, 22.71], [-0.63, 0.46, 20.44], [2.14, 6.11, 19.4], [-6.17, 12.84, 31.82], [-11.41, 13.07, 31.11], [-7.26, 13.44, 29.37], [-11.78, 8.26, 29.31], [-12.92, 8.86, 27.1], [-5.99, 12.74, 26.99], [-11.63, 8.04, 25.04], [-7.49, 13.47, 25.03], [-10.62, 12.57, 22.52], [-6.48, 12.84, 22.72], [-7.66, 12.91, 20.39], [-9.81, 13.8, 19.26], [-1.0, 10.18, 31.82], [-6.24, 10.41, 31.11], [-2.1, 10.78, 29.37], [-6.61, 5.6, 29.31], [-7.76, 6.21, 27.1], [-0.82, 10.09, 26.99], [-6.5, 5.58, 24.94], [-2.26, 11.01, 25.04], [-5.95, 10.06, 23.06], [-1.07, 10.4, 22.8], [-4.37, 3.85, 20.54], [-3.97, 8.91, 21.4]], "largest_force_eV_per_A": 0.038}, "notes_on_the_results": {"warnings": ["Cu₂SnTe₃ has few states at its Fermi level, which its faces, strain or doping can therefore move, and it's calculated without spin–orbit coupling.", "The joined cell has rearranged, moving an atom of Pd in Pd₃Te₂ by 2.3 Å and an atom of Te in Cu₂SnTe₃ by 2.9 Å, and another search could end elsewhere.", "The crystals have begun to react or mix, and the values include that. These atoms have lost at least half of their shortest bonds to their own crystal, and are bonded to the other: 1 Pd of Pd₃Te₂ (from Pd to Te), 1 Cu of Cu₂SnTe₃ (from Te to Pd) and 2 Te of Cu₂SnTe₃ (from Cu to Pd)."]}, "run_times": ["structure search with the learned potential PET-MAD and D3 (172 atoms): 390 s on 16 vCPUs (AMD EPYC).", "r²SCAN+rVV10 relaxation of a slab in our DFT code, 7 runs (72 to 172 atoms): 119 to 1,068 s each on 16 vCPUs (AMD EPYC, Intel Xeon).", "r²SCAN+rVV10 single point of a slab in our DFT code, 3 runs (172 atoms): 627 to 946 s each on 60 vCPUs (AMD EPYC, Intel Xeon).", "r²SCAN+rVV10 single point of a slab in our DFT code, 4 runs (72 to 100 atoms): 243 to 626 s each on 16 vCPUs (AMD EPYC, Intel Xeon)."]}